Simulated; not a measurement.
{"formula": "LaNi4Zn", "space_group": "P-6m2", "property": "orbital make-up of the electronic states", "method": {"name": "r²SCAN, with Löwdin's projections of the states", "program": "our DFT code", "known_error": "In our tests on 61 crystals, our DFT code and VASP agreed within 0.05 eV on a centre and 1 point on a share nine times in ten, but another choice of orbitals often changes a share by 10 to 60% of itself, and typically moves a centre by 0.1 eV, or by 0.3 for an early metal's d and 0.7 for a metal's p."}, "notes": ["Our DFT code projects the states on free atoms' orbitals, made orthogonal by Löwdin's method, and our own script averages over energy, so counts and shares are approximate.", "A shell's centre is the mean energy of the middle 80% of its filled states, over all its element's atoms, and its marks are the means around their 10% and 90% points. Its count includes its share of the bonds, so a formally empty shell has one too.", "In our tests against measurement (in arXiv:1505.05245 and arXiv:2007.11150), r²SCAN put the d states of Zn and Cd 1.6 to 3.2 eV too high.", "Energies are from the Fermi level, and states are counted down to −12 eV, or −17 for La 5d and Zn 3d. A shell may have gaps between its marks, so its centre is a mean and needn't be a level. Weight in a distant band can pull a mark far out, and the centre too.", "Densities of states are of both spins, and are converged to about 5%, except beside narrow peaks and in dips. Those at the Fermi level are averaged over about 0.1 eV, so beside a steep edge they take in its tail.", "The rest of the states lies in shells that aren't named, such as most elements' outer s, or in no orbital, as between the atoms. Most metals' empty p shells aren't projected on, so their neighbours' counts and shares take in part of that weight.", "The d shell of La is wide enough to take in part of the neighbours' states, so its weight in the filled states and at the Fermi level can be too high.", "The f shell of La is empty in the free atom, so its count is mixed in from other states, and its weight in the filled states and at the Fermi level depends much on the projection."], "structure": {"cell": {"a": 5.075, "c": 3.91}, "sites": [["La", "1a", 0, 0, 0], ["Ni", "1c", "1/3", "2/3", 0], ["Ni", "3k", 0.497, 0.503, 0.5], ["Zn", "1e", "2/3", "1/3", 0]], "relaxed_in": "r²SCAN", "starting_structure": "a calculated one from the Materials Project"}, "values": {"filled_shells": {"La 5d": {"electrons_per_atom": 2.6, "centre_eV": -2.86, "lower_mark_eV": -5.8, "upper_mark_eV": -0.9}, "La 4f": {"electrons_per_atom": 0.2, "centre_eV": -1.79, "lower_mark_eV": -3.9, "upper_mark_eV": -0.5}, "Ni 3d": {"electrons_per_atom": 8.9, "centre_eV": -1.71, "lower_mark_eV": -3.1, "upper_mark_eV": -0.5}, "Zn 3d": {"electrons_per_atom": 9.9, "centre_eV": -7.52, "lower_mark_eV": -7.6, "upper_mark_eV": -7.3}}, "states_at_the_fermi_level_per_eV_per_atom": 0.67, "mean_states_per_eV_per_atom_in_ranges_from_the_fermi_level": {"−1.5 to 0 eV": 1.92, "−0.3 to 0 eV": 1.0, "0 to 0.3 eV": 0.58, "0 to 1.5 eV": 0.59}, "shares_at_the_fermi_level_percent": {"Ni 3d": 72, "La 5d": 8, "La 4f": 1, "the rest": 19}, "states_at_the_fermi_level_per_eV_per_atom_of_its_element": {"La 5d": 0.33, "La 4f": 0.042, "Ni 3d": 0.72, "Zn 3d": 0.008}}, "ground_state": {"method": "r²SCAN", "program": "our DFT code", "energy_above_hull_meV_per_atom": 18, "magnetic_order": "none"}, "notes_on_the_results": {"notes": ["Within 1.5 eV of the Fermi level the density of states, per eV and atom and averaged over about 0.1 eV, is highest (2.97) at the lower end of that range. Within 1.5 eV of the Fermi level it is lowest (0.37) at +0.50 eV.", "The remaining notes are on the crystal's structure and ground state.", "The crystal lies 18 meV per atom above another structure of this formula, one built by analogy with a form of LaNi₄Al, in space group Cmmm."]}, "run_times": {"this_property": ["Our DFT code, r²SCAN single point with density of states (6 atoms, 576 k-points, 3,825-point k-mesh for the density of states): 47 s on 4 vCPUs (AMD EPYC)."]}}